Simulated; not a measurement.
{"reaction": "In(NH2)2(NMe2) → In(NH2)2 + NMe2", "what": "Loss of NMe2 from diamido(dimethylamido)indium as a radical, in the gas", "ligands": {"NH2": "amido", "NMe2": "dimethylamido"}, "about": "Each species is calculated as one uncharged molecule in vacuum, in its lowest form found, whatever its form in a real solid, liquid or vapour. Molecules are chosen to fill series, and some have never been made.", "series": ["Loss of NMe2 from M(NH2)2(NMe2) as a radical, in the gas", "Loss of X from In(NH2)2X as a radical, in the gas", "Loss of NMe2 from In(NMe2)Z2 as a radical, in the gas", "Loss of NMe2 from In(NMe2)ₙ(NH2)₃₋ₙ as a radical, in the gas"], "method": {"program": "The DFT code, in Gaussian basis sets, with all electrons and scalar relativity (X2C).", "structures": "Shapes, conformers and spins were searched with the learned potential OrbMol-v2. The lowest few of each spin were then relaxed in PBE0-D3(BJ), which also gave the harmonic vibrations. That used x2c-TZVPPall on C and H, and the energies' basis on other atoms.", "energies": "Single points on those structures, each with a search for lower electronic states, in x2c-TZVPPall (quadruple zeta from K on) with added diffuse functions, and with no counterpoise correction. Open shells are unrestricted, and so is a singlet where that lowers it. Each species has the spin that is lowest in ωB97M-V, which is the main method. ωB97M(2) is a double hybrid.", "CCSD(T)": "On restricted Hartree–Fock orbitals, in x2c-TZVPPall, plus MP2's change on going to x2c-QZVPPall with added diffuse functions. Hf to Hg instead have cc-pwCVTZ-PP and cc-pwCVQZ-PP, with core potentials. The valence is correlated, with any shells just under it, and the rest is frozen. It isn't extrapolated to a complete basis.", "thermal_terms": "An ideal gas at 1 bar, of rigid rotors with PBE0-D3(BJ)'s unscaled harmonic vibrations. The entropy of modes under about 100 cm⁻¹ is damped by Grimme's formula. Only one conformer counts, so entropies and free energies of floppy molecules are rough. All the methods share these terms, and the spin–orbit shift.", "charges_and_bond_orders": "Intrinsic charges and spin populations come from the DFT code's own form of intrinsic atomic orbitals, and bond orders are Wiberg–Mayer indices in similar orbitals.", "spin_orbit_coupling": "Its shift is that of self-consistent two-component PBE0, in a triple-zeta basis with spin–orbit core potentials on heavy atoms. A light degenerate radical has its first-order lowering instead, and a free F, Cl or Br atom has its hydride's shift plus that lowering (an atom's from the DFT code's built-in PBE atom)."}, "check_against_measurements": "This reaction counts as unchecked, as the check had too few cases like it. On 36 measured main-group bond enthalpies (nearly all to H, halogens or alkyls, and none of them to Ga or In), ωB97M-V is off by a mean of 10 kJ/mol (3.1%), and passes the marks that were set beforehand.", "check_of_the_search": "Of 139 random reactions that were searched again, with 2.5 times the effort and other random starts, 0 of 263 species and 2 of 32 saddles came out over 4 kJ/mol lower. The largest fall in a barrier was 41 kJ/mol (13%). The reaction enthalpies moved by a mean of 0.1 kJ/mol (0.04%). That leaves out 1 whose repeat hadn't ended.", "products_less_reactants": {"enthalpy_at_298_K_kJ_per_mol": {"ωB97M-V": 239.0, "PBE0-D3(BJ)": 221.1, "r²SCAN-D4": 204.1, "ωB97M(2)": 245.8, "CCSD(T)": 244.9}, "agreement": "The 5 values agree on its sign. They span 42 kJ/mol, or 17% of ωB97M-V's.", "its_parts_kJ_per_mol": {"ωB97M-V electronic energy": 250.7, "spin–orbit shift": 0.0, "PBE0-D3(BJ) zero-point energy": -12.6, "heating to 298 K": 0.8}, "PBE0-D3(BJ)_entropy_at_298_K_J_per_mol_K": 178, "ωB97M-V_Gibbs_energy_at_1_bar_kJ_per_mol": {"298 K": 186, "500 K": 148, "700 K": 111}, "D3(BJ)_dispersion's_part_of_PBE0's_value_kJ_per_mol": 9.7}, "the_broken_bond_in_PBE0-D3(BJ)": {"ligand": "NMe2", "distances_Å": {"In–N": 2.014}, "bond_order": 0.86, "relaxed_force_constant_N_per_m": 292, "ligand's_intrinsic_charge_e": -0.37, "ligand's_Bader_charge_e": -0.54, "electronic_energy_to_part_the_unrelaxed_fragments_kJ_per_mol": 240, "their_relaxation_afterwards_kJ_per_mol": {"the rest": -8, "the ligand": -1}}, "ceilings_on_the_rate": {"method": "A rough ceiling, as no path was searched: the equilibrium constant, times the rate at which the two products would rejoin if every collision of hard spheres 5 Å across did so, and at most kT/h. A barrier to rejoining, a change of spin or the need to line up makes the real rate lower, perhaps by powers of ten. It's the forward rate alone, in the high-pressure limit, so a small molecule at a reactor's pressure can be far slower, and a surface far faster. The rates aren't checked against measurements, and an error of 10 kJ/mol changes one 8-fold at 300 °C. The methods share their entropies, whose error can be tenfold too, and isn't in the spread.", "200 °C": {"log10_of_the_rate_per_s": {"ωB97M-V": -7.1, "PBE0-D3(BJ)": -5.1, "r²SCAN-D4": -3.3, "ωB97M(2)": -7.9, "CCSD(T)": -7.8}, "spread_across_methods_in_powers_of_ten": 4.6, "in_ωB97M-V": {"set_by": "the products' parting", "ΔH_kJ_per_mol": 237, "log10_of_the_prefactor_of_exp(−ΔH/RT)_per_s": 19.1}}, "300 °C": {"log10_of_the_rate_per_s": {"ωB97M-V": -2.5, "PBE0-D3(BJ)": -0.9, "r²SCAN-D4": 0.7, "ωB97M(2)": -3.1, "CCSD(T)": -3.1}, "spread_across_methods_in_powers_of_ten": 3.8, "in_ωB97M-V": {"set_by": "the products' parting", "ΔH_kJ_per_mol": 236, "log10_of_the_prefactor_of_exp(−ΔH/RT)_per_s": 19.0}}, "400 °C": {"log10_of_the_rate_per_s": {"ωB97M-V": 0.7, "PBE0-D3(BJ)": 2.1, "r²SCAN-D4": 3.4, "ωB97M(2)": 0.2, "CCSD(T)": 0.3}, "spread_across_methods_in_powers_of_ten": 3.2, "in_ωB97M-V": {"set_by": "the products' parting", "ΔH_kJ_per_mol": 235, "log10_of_the_prefactor_of_exp(−ΔH/RT)_per_s": 19.0}}}, "species": [{"species": "In(NH2)2(NMe2)", "name": "diamido(dimethylamido)indium", "formula": "C2H10InN3", "spin": "singlet", "starts_relaxed": {"by the learned potential": 32, "by DFT, until clearly higher": 1}, "in_PBE0-D3(BJ)": {"bonds_to_the_centre": [{"ligand": "NH2", "count": 2, "distances_Å": {"In–N": 2.028}, "bond_order": 0.91, "relaxed_force_constant_N_per_m": 239, "ligand's_intrinsic_charge_e": -0.38}, {"ligand": "NMe2", "count": 1, "distances_Å": {"In–N": 2.014}, "bond_order": 0.86, "relaxed_force_constant_N_per_m": 292, "ligand's_intrinsic_charge_e": -0.37}], "angles_degrees": {"N–In–N": [118, 122]}, "centre's_charge_e": {"intrinsic": 1.12, "Bader": 1.61}, "dipole_moment_D": 1.94, "highest_filled_level_eV": -5.78, "orbital_gap_eV": 4.74, "zero_point_energy_kJ_per_mol": 343.6, "entropy_at_298_K_J_per_mol_K": 424, "strongest_harmonic_infrared_bands_[cm⁻¹,km/mol]": [[432, 75], [448, 167], [1013, 101], [2955, 279], [2979, 126]], "atoms_Å": "In 0.000 0.000 0.000; N -0.229 -1.515 1.328; H 0.617 -1.873 1.747; H -0.899 -1.357 2.068; N 1.624 0.153 -1.205; H 2.496 -0.179 -0.818; H 1.792 1.064 -1.608; C -2.834 1.087 0.318; N -1.594 1.162 -0.404; C -1.582 2.211 -1.385; H -3.685 0.900 -0.355; H -3.056 2.018 0.862; H -2.818 0.276 1.049; H -1.735 3.204 -0.935; H -0.633 2.239 -1.925; H -2.377 2.075 -2.135"}}, {"species": "In(NH2)2", "name": "diamidoindium", "formula": "H4InN2", "spin": "doublet", "⟨S²⟩_in_ωB97M-V": 0.757, "starts_relaxed": {"by the learned potential": 32, "by DFT, until clearly higher": 3}, "in_PBE0-D3(BJ)": {"bonds_to_the_centre": [{"ligand": "NH2", "count": 2, "distances_Å": {"In–N": 2.071}, "bond_order": 0.96, "relaxed_force_constant_N_per_m": 181, "ligand's_intrinsic_charge_e": -0.36}], "angles_degrees": {"N–In–N": [111]}, "centre's_charge_e": {"intrinsic": 0.72, "Bader": 1.0}, "centre's_intrinsic_spin_population": 0.63, "dipole_moment_D": 0.92, "highest_filled_level_eV": -5.65, "orbital_gap_eV": 2.71, "zero_point_energy_kJ_per_mol": 128.3, "entropy_at_298_K_J_per_mol_K": 323, "strongest_harmonic_infrared_bands_[cm⁻¹,km/mol]": [[450, 112], [474, 53], [567, 60], [755, 22], [1539, 40]], "atoms_Å": "In 0.000 0.000 0.000; N 0.701 1.558 -1.170; H 1.460 1.320 -1.796; H 1.004 2.357 -0.624; N -1.360 0.677 1.407; H -1.845 -0.047 1.921; H -2.068 1.285 1.008"}}, {"species": "NMe2", "name": "dimethylaminyl radical", "formula": "C2H6N", "smiles": "C[N]C", "spin": "doublet", "⟨S²⟩_in_ωB97M-V": 0.754}], "run_times": ["search over shapes, conformers and spins, with the learned potential OrbMol-v2, 3 runs (7 to 16 atoms): 11 to 92 s each on 4 vCPUs (AMD EPYC).", "PBE0-D3(BJ) relaxations and vibrations, in the DFT code (16 atoms): 153 s on 8 vCPUs (AMD EPYC).", "single points in four functionals, with PBE0's charges and bond orders, in the DFT code (16 atoms): 132 s on 8 vCPUs (AMD EPYC).", "PBE0-D3(BJ) relaxations and vibrations, in the DFT code, 2 runs (7 to 9 atoms): 16 to 247 s each on 4 vCPUs (AMD EPYC).", "single points in four functionals, with PBE0's charges and bond orders, in the DFT code, 2 runs (7 to 9 atoms): 31 to 54 s each on 4 vCPUs (AMD EPYC).", "PBE0 single points without and with spin–orbit coupling, in the DFT code, 3 runs (7 to 16 atoms): 15 to 41 s each on 4 vCPUs (AMD EPYC).", "CCSD(T) in a triple-zeta basis, and MP2 in a quadruple-zeta one, in the DFT code (16 atoms): 123 s on 16 vCPUs (AMD EPYC).", "CCSD(T) in a triple-zeta basis, and MP2 in a quadruple-zeta one, in the DFT code, 2 runs (7 to 9 atoms): 28 to 38 s each on 8 vCPUs (AMD EPYC).", "PBE0-D3(BJ) single points of the two unrelaxed fragments, in the DFT code (7 atoms): 10 s on 4 vCPUs (AMD EPYC)."]}